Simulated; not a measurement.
{"formula": "ZnFeAlO4", "space_group": "Imma", "property": "infrared spectrum", "method": {"name": "r²SCAN+U (U = 2.5 eV on Fe), from the harmonic vibrations at Γ and the Born charges, with those charges from Berry phases, and with the electronic permittivity in HSE06", "program": "dft", "known_error": "In our tests of r²SCAN on 200 measured infrared and Raman lines of 41 crystals, half of the frequencies were within 1.6% and nine in ten within 7%, soft ones worst, but no intensity was compared with a measurement; none of those tests was on a magnet."}, "notes": ["In our tests HSE06's electronic permittivity was 5% below the measured one in MnO, and 7 to 25% below PBEsol+U's in four oxides.", "By symmetry, the optical modes are 5Ag + 2B1g + 4B2g + 4B3g, seen in Raman spectra alone; 8B1u + 6B2u + 6B3u, seen in infrared spectra alone; and 4Au, seen in neither.", "Only a few kinds of bond are examined in naming a mode's motion, so it may also stretch others.", "The lines are at their harmonic, transverse frequencies. Stability away from Γ wasn't calculated. Intensities are areas, averaged over directions and for a mole of the formula as it's written. A relative one has the largest as 100, and is null where symmetry forbids the line. Brackets give the direction of the field that is absorbed. Only the main shares of the kinetic energy are given.", "The remaining notes are on the crystal's structure and ground state.", "In our tests on oxides, the gap in r²SCAN with a U missed measured ones by 0.5 eV on average, and was about as often too wide as too narrow.", "r²SCAN+U can choose the wrong magnetic order, or give one to a crystal that really has none."], "caution": "Some of these results are doubtful; see the notes after them.", "values": {"infrared_active_lines": 20, "strongest_line_cm-1": 350, "its_intensity_km_per_mol": 1117, "total_intensity_km_per_mol": 5188, "highest_polar_longitudinal_frequency_cm-1": 738, "lines": [{"frequency_cm-1": 148, "symmetry": "B3u (∥ a)", "relative_intensity": 0, "raman_active": false, "kinetic_energy": "Fe 78%"}, {"frequency_cm-1": 159, "symmetry": "Au", "relative_intensity": null, "raman_active": false, "kinetic_energy": "Fe 81%"}, {"frequency_cm-1": 174, "symmetry": "B3u (∥ a)", "relative_intensity": 0, "raman_active": false, "kinetic_energy": "Zn 54%, Fe 35%"}, {"frequency_cm-1": 176, "symmetry": "B2g", "relative_intensity": null, "raman_active": true, "kinetic_energy": "Zn 94%"}, {"frequency_cm-1": 185, "symmetry": "B3g", "relative_intensity": null, "raman_active": true, "kinetic_energy": "Zn 94%"}, {"frequency_cm-1": 185, "symmetry": "Ag", "relative_intensity": null, "raman_active": true, "kinetic_energy": "Zn 94%"}, {"frequency_cm-1": 194, "symmetry": "B1u (∥ c)", "relative_intensity": 2, "raman_active": false, "kinetic_energy": "Zn 56%, Fe 22%"}, {"frequency_cm-1": 199, "symmetry": "B2u (∥ b)", "relative_intensity": 1, "raman_active": false, "kinetic_energy": "Zn 36%, Fe 28%, Al 21%"}, {"frequency_cm-1": 211, "symmetry": "B2u (∥ b)", "relative_intensity": 5, "raman_active": false, "kinetic_energy": "Al 43%, O 25%, Zn 24%"}, {"frequency_cm-1": 273, "symmetry": "B1u (∥ c)", "relative_intensity": 9, "raman_active": false, "kinetic_energy": "Fe 69%, Al 21%"}, {"frequency_cm-1": 327, "symmetry": "Au", "relative_intensity": null, "raman_active": false, "kinetic_energy": "Al 77%, Fe 16%"}, {"frequency_cm-1": 343, "symmetry": "B1g", "relative_intensity": null, "raman_active": true, "kinetic_energy": "O 100%", "motion": "stretches Al–O"}, {"frequency_cm-1": 350, "symmetry": "B3u (∥ a)", "relative_intensity": 100, "raman_active": false, "kinetic_energy": "O 46%, Fe 43%"}, {"frequency_cm-1": 351, "symmetry": "B2g", "relative_intensity": null, "raman_active": true, "kinetic_energy": "O 99%"}, {"frequency_cm-1": 357, "symmetry": "B3g", "relative_intensity": null, "raman_active": true, "kinetic_energy": "O 99%", "motion": "stretches Al–O"}, {"frequency_cm-1": 381, "symmetry": "B1u (∥ c)", "relative_intensity": 59, "raman_active": false, "kinetic_energy": "Fe 50%, O 29%"}, {"frequency_cm-1": 390, "symmetry": "B1g", "relative_intensity": null, "raman_active": true, "kinetic_energy": "O 100%"}, {"frequency_cm-1": 394, "symmetry": "Ag", "relative_intensity": null, "raman_active": true, "kinetic_energy": "O 100%"}, {"frequency_cm-1": 415, "symmetry": "B3u (∥ a)", "relative_intensity": 0, "raman_active": false, "kinetic_energy": "O 92%"}, {"frequency_cm-1": 418, "symmetry": "Au", "relative_intensity": null, "raman_active": false, "kinetic_energy": "O 83%", "motion": "stretches Al–O"}, {"frequency_cm-1": 435, "symmetry": "B2u (∥ b)", "relative_intensity": 0, "raman_active": false, "kinetic_energy": "O 37%, Al 28%, Fe 27%"}, {"frequency_cm-1": 441, "symmetry": "B2u (∥ b)", "relative_intensity": 89, "raman_active": false, "kinetic_energy": "O 54%, Al 44%", "motion": "stretches Al–O"}, {"frequency_cm-1": 453, "symmetry": "B2g", "relative_intensity": null, "raman_active": true, "kinetic_energy": "O 95%", "motion": "stretches Zn–O"}, {"frequency_cm-1": 456, "symmetry": "B2u (∥ b)", "relative_intensity": 34, "raman_active": false, "kinetic_energy": "O 65%, Al 32%", "motion": "stretches Al–O"}, {"frequency_cm-1": 464, "symmetry": "B3u (∥ a)", "relative_intensity": 32, "raman_active": false, "kinetic_energy": "O 51%, Al 39%"}, {"frequency_cm-1": 469, "symmetry": "B1u (∥ c)", "relative_intensity": 47, "raman_active": false, "kinetic_energy": "Al 47%, O 47%", "motion": "stretches Al–O"}, {"frequency_cm-1": 478, "symmetry": "Ag", "relative_intensity": null, "raman_active": true, "kinetic_energy": "O 95%", "motion": "stretches Zn–O"}, {"frequency_cm-1": 489, "symmetry": "B3g", "relative_intensity": null, "raman_active": true, "kinetic_energy": "O 96%", "motion": "stretches Zn–O"}, {"frequency_cm-1": 544, "symmetry": "Au", "relative_intensity": null, "raman_active": false, "kinetic_energy": "O 100%"}, {"frequency_cm-1": 553, "symmetry": "B1u (∥ c)", "relative_intensity": 1, "raman_active": false, "kinetic_energy": "O 73%, Al 22%", "motion": "stretches Al–O"}, {"frequency_cm-1": 571, "symmetry": "B1u (∥ c)", "relative_intensity": 20, "raman_active": false, "kinetic_energy": "Al 47%, O 36%, Fe 16%"}, {"frequency_cm-1": 578, "symmetry": "B3u (∥ a)", "relative_intensity": 35, "raman_active": false, "kinetic_energy": "O 62%, Al 30%", "motion": "stretches Al–O and Zn–O"}, {"frequency_cm-1": 589, "symmetry": "B1u (∥ c)", "relative_intensity": 15, "raman_active": false, "kinetic_energy": "O 64%, Al 29%"}, {"frequency_cm-1": 591, "symmetry": "B2u (∥ b)", "relative_intensity": 12, "raman_active": false, "kinetic_energy": "O 74%, Al 18%", "motion": "stretches Al–O and Zn–O"}, {"frequency_cm-1": 612, "symmetry": "B3g", "relative_intensity": null, "raman_active": true, "kinetic_energy": "O 99%", "motion": "stretches Al–O and Zn–O"}, {"frequency_cm-1": 616, "symmetry": "B2g", "relative_intensity": null, "raman_active": true, "kinetic_energy": "O 100%"}, {"frequency_cm-1": 617, "symmetry": "Ag", "relative_intensity": null, "raman_active": true, "kinetic_energy": "O 99%"}, {"frequency_cm-1": 695, "symmetry": "B1u (∥ c)", "relative_intensity": 0, "raman_active": false, "kinetic_energy": "O 97%", "motion": "stretches Zn–O"}, {"frequency_cm-1": 714, "symmetry": "Ag", "relative_intensity": null, "raman_active": true, "kinetic_energy": "O 100%", "motion": "stretches Zn–O"}]}, "structure": {"cell": {"a": 5.88, "b": 5.791, "c": 8.305}, "sites": [["Zn", "4e", 0, 0.25, 0.6242], ["Fe", "4c", 0.25, 0.25, 0.25], ["Al", "4a", 0, 0, 0], ["O", "8h", 0, 0.0149, 0.2297], ["O", "8i", 0.2182, 0.25, 0.0064]], "relaxed_in": "r²SCAN+U (U = 2.5 eV on Fe)", "starting_structure": "a guess, made by putting other elements into another crystal's structure, and relaxing or resizing it with learned potentials"}, "ground_state": {"method": "r²SCAN+U", "program": "dft", "energy_above_hull_meV_per_atom": 13, "magnetic_order": "antiferromagnetic"}, "notes_on_the_results": {"notes": ["The second strongest line, at 441 cm⁻¹, is 89% as strong as the strongest, so a small error could make them change places.", "The Born charges, as means over directions and each element's atoms, are 2.27 for Zn, 3.33 for Fe, 2.95 for Al and −2.13 for O. A line's dipole needn't follow from the mean Born charges, since their principal values run from 2.64 to 4.26 for Fe and from 2.26 to 3.79 for Al."]}, "run_times": {"this_property": ["r²SCAN+U finite-difference Γ-point phonons with their ground state (28 atoms, 72 k-points, spin-polarised): 3.8 min on 16 vCPUs (AMD EPYC).", "r²SCAN+U single point with Berry-phase polarisation, 16 runs (28 atoms, 100 k-points, spin-polarised): 11 to 39 s each on 16 vCPUs (AMD EPYC), summing to 7.0 min.", "HSE06 single point (28 atoms, 3×3×3 k-mesh, spin-polarised): 35 s on 16 vCPUs (AMD EPYC).", "HSE06 DFPT permittivity and Born charges with their ground state (28 atoms, 3×3×3 k-mesh, further k-points of its own for the field's response, spin-polarised): 4.4 min on 32 vCPUs (AMD EPYC).", "Together these used 5.4 vCPU-hours."]}}